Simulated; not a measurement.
{"formula": "CaMnSb3", "space_group": "Pbcm", "property": "Mössbauer parameters", "of": {"nucleus": "121Sb"}, "method": {"name": "r²SCAN", "program": "dft", "known_error": "In our tests its isomer shifts missed 16 measured ones by 0.5 mm/s on average, and its quadrupole couplings missed 83 measured ones of various elements, three of them Sb's, by 10% in the median."}, "notes": ["The parameters are for atoms at rest. Velocities are for the γ ray of 37.13 keV. The coupling is eQVzz, for the ground level's tabulated quadrupole moment Q of −543 mb (Stone, IAEA, INDC(NDS)-0833, 2021). A site's number counts its element's sites in the structure's order.", "The hyperfine field rests on the calculated magnetic order, leaves out its orbital and dipolar parts, and isn't given as a value. At Sb in Pd₂MnSb it was 15% too large (Phys. Rev. C 13, OSTI 7362589).", "The isomer shift is against InSb, from the density at the nucleus by a straight line that is fitted to the measured shifts of 16 sites. In our tests that line put InSb itself at +0.47 mm/s, and not at zero. How well it ranks similar crystals hasn't been tested.", "Spin–orbit coupling is left out, which can move the gradients at and beside Sb. In our tests it moved some heavy elements' by next to nothing, and Bi's in Bi₂Se₃ by over half.", "The gradients are those of the magnetic state, whose order, uneven filling of the orbitals or slight distortion can give a site a gradient or an asymmetry that the structure's symmetry forbids.", "The remaining notes are on the crystal's structure and ground state.", "r²SCAN can give a metal moments that are too large, or that the real one lacks, and can choose the wrong order."], "caution": "The crystal's structure or ground state is in some doubt; see the notes after the results.", "structure": {"cell": {"a": 13.436, "b": 6.108, "c": 6.285}, "sites": [["Ca", "4d", 0.1858, 0.0062, 0.25], ["Mn", "4c", 0.5946, 0.25, 0], ["Sb", "4c", 0.9957, 0.25, 0], ["Sb", "4d", 0.2841, 0.4892, 0.25], ["Sb", "4d", 0.4338, 0.1333, 0.25]], "relaxed_in": "r²SCAN", "starting_structure": "a calculated one from the Alexandria database"}, "values": {"sites": {"Sb1": {"isomer_shift_mm_per_s": -1.39, "quadrupole_coupling_mm_per_s": 18.4, "Vzz_1e21_V_per_m2": -42.0, "asymmetry": 0.03, "Vzz_axis": "along a", "contact_hyperfine_field_T": null}, "Sb2": {"isomer_shift_mm_per_s": 0.04, "quadrupole_coupling_mm_per_s": -12.4, "Vzz_1e21_V_per_m2": 28.3, "asymmetry": 0.17, "Vzz_axis": "towards a neighbouring Sb", "contact_hyperfine_field_T": null}, "Sb3": {"isomer_shift_mm_per_s": -1.07, "quadrupole_coupling_mm_per_s": -8.44, "Vzz_1e21_V_per_m2": 19.3, "asymmetry": 0.75, "Vzz_axis": "towards a neighbouring Sb", "contact_hyperfine_field_T": null}}, "mean_isomer_shift_mm_per_s": -0.81}, "ground_state": {"method": "r²SCAN", "program": "dft", "energy_above_hull_meV_per_atom": 61, "magnetic_order": "antiferromagnetic"}, "notes_on_the_results": {"notes": ["At Sb1 the calculation gives a contact hyperfine field of size 0.6 T.", "At Sb2 the calculation gives a contact hyperfine field of zero.", "At Sb3 the calculation gives a contact hyperfine field of zero.", "By Löwdin's projections, Sb1's valence shell holds 1.70 s and 3.50 p electrons, of which the p orbital along the axis of Vzz holds 1.50 electrons, and the two across it 1.00 each on average; Sb2's valence shell holds 1.69 s and 3.86 p electrons, of which the p orbital along the axis of Vzz holds 1.06 electrons, and the two across it 1.40 each on average; Sb3's valence shell holds 1.76 s and 3.57 p electrons, of which the p orbital along the axis of Vzz holds 1.03 electrons, and the two across it 1.27 each on average. These counts move charge from anions to cations, so they compare only between sites with like neighbours, and to about 0.03 electron. In our tests such counts followed large changes of a gradient, but not always those of about 10%. In a few test crystals an s electron was worth about −19 mm/s of shift, and a p electron +1.", "The remaining notes are on the crystal's structure and ground state.", "Against the structure on which the magnetic orders were first compared, the lowest one's relaxation strains the crystal by up to 1.7% and shifts atoms by up to 0.05 Å."]}, "run_times": {"this_property": ["r²SCAN single point with electric field gradients, 2 runs (20 atoms, spin-polarised): 2.5 min (360 k-points) and 2.9 min (180 k-points) on 16 vCPUs.", "r²SCAN single point (20 atoms, 180 k-points, spin-polarised): 2.4 min on 16 vCPUs (AMD EPYC).", "Together these used 2.1 vCPU-hours."]}}